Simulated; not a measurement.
{"formula": "RbCuC2", "space_group": "P4_2/mmc", "property": "Seebeck coefficient against doping and temperature", "of": {"carriers": "holes"}, "method": {"name": "Boltzmann equation at a constant relaxation time, on r²SCAN's bands with spin–orbit coupling", "program": "The DFT code and BoltzTraP2 26.3.1", "known_error": "In our only tests with gaps over 1 eV in r²SCAN, on three oxides and TiCoSb, whose gaps reach 2.2 eV, it fell short of all 14 measured coefficients, typically by a third. Our checks add no k-points between the lines that a note describes, so a value can occasionally be off by several times what they show, above all where many bands cross near an edge, as in a supercell."}, "notes": ["Each mass is that of one parabolic band with as many holes and the same conductivity or Seebeck coefficient.", "While one sign of carrier conducts, the coefficient depends on how the relaxation time changes with energy, and not on its length. The second set of values has scattering in proportion to the density of states, which in doped crystals missed measurements by more, nearly always falling short, and sometimes had the wrong sign.", "Doping only moves the Fermi level in the static crystal's bands, which is crude at 10²¹ per cm³. Phonon drag and polarons are left out, and whether the crystal can be so doped or so heated isn't calculated.", "The remaining notes are on the crystal's structure and ground state.", "In an intermetallic compound, boride, carbide or silicide of a transition metal, the gap in r²SCAN can be too wide as well as too narrow."], "caution": "Some of these results are doubtful; see the notes after them.", "values": {"net_doping_per_cm3": [1e+18, 1e+19, 1e+20, 1e+21], "seebeck_coefficient_microvolt_per_K": {"300 K": [755, 557, 359, 164], "600 K": [815, 616, 418, 220], "900 K": [842, 643, 445, 245]}, "seebeck_coefficient_with_scattering_by_density_of_states_microvolt_per_K": {"300 K": [732, 534, 338, 153], "600 K": [810, 612, 414, 220], "900 K": [847, 649, 450, 253]}, "seebeck_coefficient_by_axis_microvolt_per_K": {"a": {"300 K": [755, 557, 359, 164], "600 K": [815, 616, 418, 220], "900 K": [842, 643, 445, 245]}, "c": {"300 K": [null, null, null, null], "600 K": [null, null, null, null], "900 K": [null, null, null, null]}}, "conductivity_over_relaxation_time_1e18_per_ohm_m_s": {"300 K": [0.02, 0.2, 2.0, 20], "600 K": [0.019, 0.19, 1.9, 19], "900 K": [0.018, 0.18, 1.8, 18]}, "conductivity_over_relaxation_time_by_axis_1e18_per_ohm_m_s": {"a": {"300 K": [0.031, 0.31, 3.1, 30], "600 K": [0.029, 0.29, 2.9, 29], "900 K": [0.028, 0.28, 2.7, 27]}, "c": {"300 K": [null, null, null, null], "600 K": [null, null, null, null], "900 K": [null, null, null, null]}}, "fermi_level_below_the_valence_band_top_eV": {"300 K": [-0.16, -0.1, -0.04, 0.04], "600 K": [-0.37, -0.25, -0.13, 0.0], "900 K": [-0.6, -0.42, -0.24, -0.05]}, "conductivity_mass_in_electron_masses": {"300 K": [1.4, 1.4, 1.4, 1.4], "600 K": [1.4, 1.4, 1.5, 1.5], "900 K": [1.5, 1.5, 1.5, 1.6]}, "seebeck_mass_in_electron_masses": {"300 K": [7.6, 7.6, 7.5, 6.9], "600 K": [6.0, 6.0, 6.0, 5.7], "900 K": [4.9, 4.9, 4.9, 4.7]}, "highest_power_factor_over_relaxation_time_1e10_W_per_m_K2_s": {"300 K": 54, "600 K": 92, "900 K": 110}, "doping_at_that_power_factor_per_cm3": {"300 K": 1e+21, "600 K": 1e+21, "900 K": 1e+21}, "seebeck_coefficient_at_that_power_factor_microvolt_per_K": {"300 K": 167, "600 K": 220, "900 K": 245}, "gap_of_these_bands_eV": 1.98}, "structure": {"cell": {"a": 4.892, "c": 8.334}, "sites": [["Rb", "2e", 0, 0, 0.25], ["Cu", "2b", 0.5, 0.5, 0], ["C", "4k", 0.1274, 0.5, 0.5]], "relaxed_in": "r²SCAN", "starting_structure": "a measured one from the Crystallography Open Database"}, "ground_state": {"method": "r²SCAN", "program": "dft", "energy_above_hull_meV_per_atom": 264, "magnetic_order": "none"}, "notes_on_the_results": {"notes": ["The bands have a gap of 1.98 eV, against a gap of 2.02 eV without spin–orbit coupling.", "Within 0.3 eV of their top, the valence bands have maxima at M (one valley, shared by 2 bands) and at M (one valley, 0.06 eV lower). Valleys with a barrier of under 15 meV between them count as one. Where two bands cross, the interpolation can make the crossing look like a valley.", "The sums count the calculated bands' states within 1.2 eV of the band edges, with BoltzTraP2's limit on the Fermi function's argument (fd._FD_XMAX) set to 60. For the second set, our script finds the mean squared velocity at each energy in bins of 0.005 meV, on up to eight randomly shifted k-meshes.", "BoltzTraP2 interpolated the bands from 368 k-points that symmetry leaves distinct, and misses further points near the edges by about 1 meV. The crystal's lattice planes lie up to 8.3 Å apart, so each k-point near a band edge was put on a line of 12 across the zone, at right angles to those planes. As a check, the sums were repeated with lines of half as many, and with a Fourier series that is smoother from one line to the next, each time with other random shifts. That changes the given tables of Seebeck coefficients and conductivities by 5% or less, with a coefficient's size taken as at least 86 μV/K and at most 500. Any that it changes by over 5%, or doesn't give, is null, as is an axis's coefficient wherever its conductivity is. So is any mass or power factor that rests on one, or itself changes by over 10%, or whose best doping isn't settled.", "The values without an axis are for grains of all orientations side by side. It can conduct under 5% as well along c as it does at best, so the coefficient there is of little use.", "The highest power factor is sought among the dopings of 10¹⁷ to 10²¹ per cm³ that give the coefficient the carriers' own sign, and leave the Fermi level within 0.5 eV of the gap. At 600 and 900 K it is still rising at one of those limits."]}, "run_times": {"this_property": ["r²SCAN+SOC single point with band energies, 3 runs (8 atoms, 75 k-points): from 9 s (bands at 30 k-points) to 22 s (bands at 81 k-points) on 16 vCPUs (Intel Xeon), summing to 50 s.", "r²SCAN+SOC single point with band energies (8 atoms, 75 k-points, bands at 132 k-points): 70 s on 4 vCPUs (Intel Xeon).", "BoltzTraP2, band interpolation and Boltzmann transport, 3 runs (8 atoms, 12 bands): from 15 s to 18 s (both of those: 368 irreducible k-points) on 4 vCPUs (AMD EPYC), summing to 50 s.", "BoltzTraP2, band interpolation and search for valleys (8 atoms, 12 bands, 242 irreducible k-points): 3 s on 4 vCPUs (AMD EPYC).", "Together these used 22 vCPU-minutes."]}}